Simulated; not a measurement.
{"formula": "NaLi5Cl6", "space_group": "C2/m", "property": "orbital make-up of the electronic states", "method": {"name": "r²SCAN, with Löwdin's projections of the states", "program": "our DFT code", "known_error": "In our tests on 61 crystals, our DFT code and VASP agreed within 0.05 eV on a centre and 1 point on a share nine times in ten, but another choice of orbitals often changes a share by 10 to 60% of itself, and typically moves a centre by 0.1 eV, or by 0.3 for an early metal's d and 0.7 for a metal's p."}, "notes": ["Our DFT code projects the states on free atoms' orbitals, made orthogonal by Löwdin's method, and our own script averages over energy, so counts and shares are approximate.", "A shell's centre is the mean energy of the middle 80% of its filled states, over all its element's atoms, and its marks are the means around their 10% and 90% points. Its count includes its share of the bonds, so a formally empty shell has one too.", "Energies are from the valence-band top, and states are counted down to −17 eV. A shell may have gaps between its marks, so its centre is a mean and needn't be a level. Weight in a distant band can pull a mark far out, and the centre too.", "The shares of the highest filled and the lowest empty state are means over any states that are degenerate with them. Those within 0.3 eV can differ, since a flatter band nearby can outweigh that state.", "The remaining notes are on the crystal's structure and ground state.", "The gap of a halide in r²SCAN is typically 25 to 35% too narrow, by our tests."], "caution": "Some of these results are doubtful; see the notes after them.", "structure": {"cell": {"a": 6.378, "b": 11.065, "c": 6.368, "beta": 109.44}, "sites": [["Na", "2a", 0, 0, 0], ["Li", "2d", 0, 0.5, 0.5], ["Li", "4g", 0, 0.3322, 0], ["Li", "4h", 0, 0.1683, 0.5], ["Cl", "4i", 0.2588, 0, 0.7383], ["Cl", "8j", 0.241, 0.3267, 0.7458]], "relaxed_in": "r²SCAN", "starting_structure": "a calculated one from the Alexandria database"}, "values": {"filled_shells": {"Cl 3p": {"electrons_per_atom": 5.8, "centre_eV": -1.17, "lower_mark_eV": -2.4, "upper_mark_eV": -0.3}}, "shares_within_0.3_eV_of_the_valence_band_top_percent": {"Cl 3p": 99, "the rest": 1}, "shares_within_0.3_eV_of_the_conduction_band_bottom_percent": {"Cl 3p": 2, "the rest": 98}, "shares_of_the_highest_filled_state_percent": {"Cl 3p": 99, "the rest": 1}, "shares_of_the_lowest_empty_state_percent": {"the rest": 100}}, "ground_state": {"method": "r²SCAN", "program": "our DFT code", "energy_above_hull_meV_per_atom": 11, "magnetic_order": "none"}, "notes_on_the_results": {"notes": ["The rest of the states lies in shells that aren't named, such as most elements' outer s, or in no orbital, as between the atoms. At the conduction-band bottom it is so large that the named shells are a poor description. Most metals' empty p shells aren't projected on, so their neighbours' counts and shares take in part of that weight."]}, "run_times": {"this_property": ["Our DFT code, r²SCAN single point with density of states (12 atoms, 100 k-points, 1,089-point k-mesh for the density of states): 20 s on 16 vCPUs (Intel Xeon)."]}}